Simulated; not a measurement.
{"formula": "La2TiIr3Si4", "space_group": "P-4m2", "property": "plasma frequency and Fermi velocity", "method": {"name": "r²SCAN", "program": "The DFT code and BoltzTraP2 26.3.1", "known_error": "In our tests on 28 metals, its plasma frequencies missed the measured ones by 13% in the median and were mostly too high, most of all in the magnets Fe and FeSn, at 1.7 and 2.6 times the measured."}, "notes": ["BoltzTraP2 interpolated the bands from 126 irreducible k-points. The sums over the Fermi surface are at 300 K, without spin–orbit coupling. The plasma frequency is Drude's, unscreened. All electrons are taken to have one mean free path λ, which isn't calculated. Correlations that make electrons heavier are left out."], "values": {"plasma_frequency_eV": 3.59, "rms_fermi_velocity_1e5_m_per_s": 3.56, "resistivity_times_mean_free_path_1e-16_ohm_m2": 15.6, "lowest_plasma_frequency_eV": 1.99, "highest_plasma_frequency_eV": 4.17, "resistivity_times_mean_free_path_along_best_axis_1e-16_ohm_m2": 12.4, "resistivity_times_mean_free_path_along_worst_axis_1e-16_ohm_m2": 32.2}, "structure": {"cell": {"a": 4.186, "c": 10.385}, "sites": [["La", "2g", 0, 0.5, 0.2578], ["Ti", "1a", 0, 0, 0], ["Ir", "1b", 0.5, 0.5, 0], ["Ir", "2g", 0, 0.5, 0.619], ["Si", "1c", 0.5, 0.5, 0.5], ["Si", "1d", 0, 0, 0.5], ["Si", "2g", 0, 0.5, 0.859]], "relaxed_in": "r²SCAN", "starting_structure": "a calculated one from the Alexandria database"}, "ground_state": {"method": "r²SCAN", "program": "dft", "energy_above_hull_meV_per_atom": 76, "magnetic_order": "none"}, "notes_on_the_results": {"notes": ["The plasma frequency is 4.17 eV in the ab plane and 1.99 along c, with a root mean square of 3.59. On their own k-mesh, these sums have 0.71 states per eV and atom at the Fermi level.", "The resistivity times λ is 12.4 × 10⁻¹⁶ Ω m² in the ab plane and 32.2 along c, with a harmonic mean of 15.6."]}, "run_times": {"this_property": ["r²SCAN single point with band energies (10 atoms, 256 k-points, bands at 50 k-points): 34 s on 4 vCPUs (Intel Xeon).", "r²SCAN single point with band energies, 2 runs (10 atoms, 256 k-points): 9 s (bands at 126 k-points) and 13 s (bands at 320 k-points) on 16 vCPUs (AMD EPYC).", "BoltzTraP2, band interpolation and Boltzmann transport, 2 runs (10 atoms, 7 bands): 3 s (50 irreducible k-points) and 3 s (126 irreducible k-points) on 4 vCPUs (AMD EPYC).", "Together these used 8.5 vCPU-minutes."]}}